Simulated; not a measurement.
{"formula": "PtSi2", "space_group": "Pnnm", "property": "plasma frequency and Fermi velocity", "method": {"name": "r²SCAN", "program": "The DFT code and BoltzTraP2 26.3.1", "known_error": "In our tests on 28 metals, its plasma frequencies missed the measured ones by 13% in the median and were mostly too high, most of all in the magnets Fe and FeSn, at 1.7 and 2.6 times the measured."}, "notes": ["BoltzTraP2 interpolated the bands from 896 irreducible k-points. The sums over the Fermi surface are at 300 K, without spin–orbit coupling. The plasma frequency is Drude's, unscreened. All electrons are taken to have one mean free path λ, which isn't calculated. Correlations that make electrons heavier are left out."], "values": {"plasma_frequency_eV": 4.01, "rms_fermi_velocity_1e5_m_per_s": 5.44, "resistivity_times_mean_free_path_1e-16_ohm_m2": 18.3, "lowest_plasma_frequency_eV": 3.39, "highest_plasma_frequency_eV": 4.98, "resistivity_times_mean_free_path_along_best_axis_1e-16_ohm_m2": 12.7, "resistivity_times_mean_free_path_along_worst_axis_1e-16_ohm_m2": 24.2}, "structure": {"cell": {"a": 5.621, "b": 6.05, "c": 2.821}, "sites": [["Pt", "2a", 0, 0, 0], ["Si", "4g", 0.1629, 0.3773, 0]], "relaxed_in": "r²SCAN", "starting_structure": "a calculated one from the Alexandria database"}, "ground_state": {"method": "r²SCAN", "program": "dft", "energy_above_hull_meV_per_atom": 42, "magnetic_order": "none"}, "notes_on_the_results": {"notes": ["The plasma frequency is 4.98 eV along b, 3.47 along a and 3.39 along c, with a root mean square of 4.01.", "The resistivity times λ is 12.7 × 10⁻¹⁶ Ω m² along b, 22.6 along a and 24.2 along c, with a harmonic mean of 18.3.", "The remaining notes are on the crystal's structure and ground state.", "Another structure of this formula, one built by analogy with a form of NiSi₂, in space group Fm-3m, lies 11 meV per atom below the crystal."]}, "run_times": {"this_property": ["r²SCAN single point with band energies, 3 runs (6 atoms, 500 k-points): from 11 s (bands at 138 k-points) to 15 s (bands at 320 k-points) on 4 vCPUs (AMD EPYC), summing to 40 s.", "r²SCAN single point with band energies, 2 runs (6 atoms, 500 k-points): 7 s (bands at 360 k-points) and 9 s (bands at 896 k-points) on 16 vCPUs (AMD EPYC).", "BoltzTraP2, band interpolation and Boltzmann transport, 3 runs (6 atoms, 4 bands): from 8 s (360 irreducible k-points) to 10 s (896 irreducible k-points) on 4 vCPUs (Intel Xeon), summing to 27 s.", "Together these used 8.7 vCPU-minutes."]}}